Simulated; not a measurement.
{"formula": "Ca4AsNSe", "space_group": "I4mm", "property": "electric field gradients and quadrupole couplings", "method": {"name": "r²SCAN", "program": "dft", "known_error": "In our tests on 74 crystals, 83 quadrupole couplings of various elements lay typically 10% from the measured ones, and within 25% four times in five, though small ones can be far off."}, "notes": ["The gradients are for atoms at rest. Vzz is the tensor's principal value of largest size. A coupling is the size of eQVzz/h, for the isotope's tabulated quadrupole moment Q (Stone, IAEA, INDC(NDS)-0833, 2021). A site's number counts its element's sites in the structure's order.", "The remaining notes are on the crystal's structure and ground state.", "The gap in r²SCAN is typically 20 to 30% too narrow, by our tests."], "values": {"sites": {"Ca1": {"Vzz_1e21_V_per_m2": -2.95, "asymmetry": 0.0, "isotope": "43Ca", "quadrupole_coupling_size_MHz": 2.91, "highest_NQR_line_MHz": 0.624}, "Ca2": {"Vzz_1e21_V_per_m2": -8.31, "asymmetry": 0.0, "isotope": "43Ca", "quadrupole_coupling_size_MHz": 8.2, "highest_NQR_line_MHz": 1.76}, "Ca3": {"Vzz_1e21_V_per_m2": -10.9, "asymmetry": 0.04, "isotope": "43Ca", "quadrupole_coupling_size_MHz": 10.7, "highest_NQR_line_MHz": 2.3}, "As": {"Vzz_1e21_V_per_m2": -4.65, "asymmetry": 0.0, "Vzz_axis": "along c (towards a neighbouring Ca)", "isotope": "75As", "quadrupole_coupling_size_MHz": 34.9, "highest_NQR_line_MHz": 17.5}, "N": {"Vzz_1e21_V_per_m2": 2.03, "asymmetry": 0.0, "isotope": "14N", "quadrupole_coupling_size_MHz": 1.01, "highest_NQR_line_MHz": 0.754}, "Se": {"Vzz_1e21_V_per_m2": -5.71, "asymmetry": 0.0}}}, "structure": {"cell": {"a": 4.637, "c": 15.121}, "sites": [["Ca", "2a", 0, 0, 0], ["Ca", "2a", 0, 0, 0.3279], ["Ca", "4b", 0, 0.5, 0.1597], ["As", "2a", 0, 0, 0.5237], ["N", "2a", 0, 0, 0.1725], ["Se", "2a", 0, 0, 0.8047]], "relaxed_in": "r²SCAN", "starting_structure": "a calculated one from the Alexandria database"}, "ground_state": {"method": "r²SCAN", "program": "dft", "energy_above_hull_meV_per_atom": 34, "magnetic_order": "none"}, "notes_on_the_results": {"notes": ["By Löwdin's projections, As's p orbital along the axis of Vzz holds 1.47 electrons, and the two across it 1.43 each on average. These counts move charge from anions to cations, so they compare only between sites with like neighbours, and to about 0.03 electron. In our tests an imbalance of under 0.2 electron followed the gradient poorly."]}, "run_times": {"this_property": ["r²SCAN single point with electric field gradients (7 atoms, 243 k-points): 10 s on 4 vCPUs (AMD EPYC).", "r²SCAN single point (7 atoms, 243 k-points): 12 s on 4 vCPUs (AMD EPYC).", "Together these used 88 vCPU-seconds."]}}